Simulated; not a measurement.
{"formula": "AgAuAl2Te4", "space_group": "I-42m", "property": "refractive index and optical absorption", "method": {"name": "r²SCAN+rVV10 by independent particles, moved to HSE06's gap, without excitons, local fields, phonons or spin–orbit coupling", "program": "dft", "known_error": "In our tests on 54 crystals with direct gaps over 1.2 eV, it missed the refractive index measured below the gap by 3% on average, while Abbe numbers were about a quarter too high, and absorption near the edge was often only half the measured."}, "notes": ["If p, d or f levels of Au and Te form a band edge, spin–orbit coupling mixes them, which can shrink the spread between polarisations.", "The onsets share the error of HSE06's gap. In our tests on 80 compounds of Cu or Ag, HSE06 missed the measured gap by 0.35 eV on average, and was usually too narrow.", "The remaining notes are on the crystal's structure and ground state.", "r²SCAN+rVV10 puts Cu's and Ag's filled d levels too high, so such a compound's gap is typically 0.6 to 1.1 eV too narrow, and can close.", "With spin–orbit coupling a gap in r²SCAN+rVV10 is usually too narrow, so it needn't be nearer the real one than the gap without."], "caution": "Some of these results are doubtful; see the notes after them.", "values": {"refractive_index_at_long_wavelengths": 2.92, "electronic_permittivity": 8.51, "refractive_index_at_589_nm": 3.36, "refractive_index_at_589_nm_by_polarisation": {"across c": 3.29, "along c": 3.5}, "birefringence_at_long_wavelengths": 0.095, "birefringence_at_589_nm": 0.212, "abbe_number": null, "onset_of_direct_absorption_at_1_per_μm_eV": 1.24, "onset_above_band_gap_eV": 0.07, "onset_of_direct_absorption_at_10_per_μm_eV": 2.15, "direct_absorption_at_589_nm_per_μm": 8.5, "efficiency_of_an_ideal_solar_cell_0.5_μm_thick_by_direct_absorption_percent": 29.4}, "structure": {"cell": {"a": 6.105, "c": 12.846}, "sites": [["Ag", "2a", 0, 0, 0], ["Au", "2b", 0, 0, 0.5], ["Al", "4d", 0, 0.5, 0.25], ["Te", "8i", 0.2482, 0.2482, 0.3694]], "relaxed_in": "r²SCAN+rVV10", "starting_structure": "a calculated one from the Alexandria database"}, "ground_state": {"method": "r²SCAN+rVV10", "program": "dft", "energy_above_hull_meV_per_atom": 53, "magnetic_order": "none"}, "notes_on_the_results": {"notes": ["Every transition is moved up by 0.39 eV, which makes the least direct gap 1.16 eV, as in HSE06. That is also its band gap.", "The transition across r²SCAN+rVV10's least direct gap, at Γ, is allowed: its Kane energy 2|p|²/m is 3.93 eV, as a mean over polarisations (5.9 across c and 0.00 along c). That is summed over the 2 transitions within about 0.03 eV of the lowest.", "Some polarisation reaches 1 per μm at 1.20 eV, and at 1.72 eV all of them do, a spread of 0.52 eV. By axis, it is first reached at 1.20 eV across c and 1.72 eV along c.", "Up to 8 eV, the mean ε₂, smoothed by 0.1 eV, has peaks of 16 at 4.8 eV and 9.8 at 6.0 eV.", "Light of 589 nm lies above the direct gap, so the index there is the real part of a complex one, which we haven't tested and which can change fast with the wavelength. The mean index rises by 0.0621 from 656 to 486 nm, for an Abbe number of 37.9, which doesn't count, since the crystal absorbs at or near those wavelengths.", "Sunlight (AM1.5G) offers 41.7 mA/cm² above the band gap of 1.16 eV, of which a film 500 nm thick on a mirror, with no reflection at its front, absorbs 36.8. With only the radiative loss of a perfect absorber with that gap, a film's efficiency would be 29.4%.", "Spin–orbit coupling, which is left out, narrows the least direct gap by 0.20 eV, and may move the onsets by as much. The absorption at 589 nm could then be much stronger."]}, "run_times": {"this_property": ["HSE06 single point with band energies (8 atoms, 75 k-points, bands at 2 k-points): 19 s on 16 vCPUs (AMD EPYC).", "HSE06 single point (8 atoms, 75 k-points): 18 s on 16 vCPUs (AMD EPYC).", "r²SCAN+rVV10 single point with independent-particle optics (8 atoms, 147 k-points, 97 bands, k·p interpolation between the k-points): 48 s on 4 vCPUs (AMD EPYC).", "r²SCAN+rVV10 single point with independent-particle optics (8 atoms, 147 k-points, 1 k-point for the optics, 14 empty bands): 30 s on 4 vCPUs (AMD EPYC).", "Together these used 15 vCPU-minutes."]}}